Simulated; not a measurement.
{"formula": "Cs2BaI2Cl2", "space_group": "I4/mmm", "property": "Bader charges", "method": {"name": "r²SCAN+rVV10, with Bader's analysis of the density", "program": "our DFT code", "known_error": "In our tests on over 100 crystals, our DFT code's and VASP's mean charges of an element differed by 0.01 e in the median, and by about 0.3 e at most, in perchlorates, where our DFT code's match a calculation with all the electrons."}, "notes": ["A Bader charge is not an oxidation state: in a salt it's usually smaller, and in an alloy it also counts how the atoms share the space.", "Our own script averages the atoms' charges, and gives any maximum of the density on a bond between two like atoms of a non-metal or metalloid to those atoms.", "The values leave out spin–orbit coupling.", "The remaining notes are on the crystal's structure and ground state.", "The gap of a halide in r²SCAN+rVV10 is typically 25 to 35% too narrow, by our tests.", "With spin–orbit coupling a gap in r²SCAN+rVV10 is usually too narrow, so it needn't be nearer the real one than the gap without."], "values": {"mean_charges_e": {"Cs": 0.86, "Ba": 1.54, "I": -0.8, "Cl": -0.83}, "mean_basin_volumes_Å3": {"Cs": 43.9, "Ba": 26.3, "I": 64.7, "Cl": 38.1}}, "structure": {"cell": {"a": 5.877, "c": 19.396}, "sites": [["Cs", "4e", 0, 0, 0.3681], ["Ba", "2a", 0, 0, 0], ["I", "4e", 0, 0, 0.1742], ["Cl", "4c", 0, 0.5, 0]], "relaxed_in": "r²SCAN+rVV10", "starting_structure": "a calculated one from the Alexandria database"}, "ground_state": {"method": "r²SCAN+rVV10", "program": "our DFT code", "energy_above_hull_meV_per_atom": 97, "magnetic_order": "none"}, "notes_on_the_results": {"notes": ["The basins leave out 5% of the cell, where the density is under 0.001 electrons per bohr³."]}, "run_times": {"this_property": ["Our DFT code, r²SCAN+rVV10 single point with Bader charges (7 atoms, 147 k-points): 9 s on 4 vCPUs (AMD EPYC)."]}}